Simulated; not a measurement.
{"title": "Ligand's removal by a reducing agent's fragment, on bare W(110): first SiMe₃F dissociates at its bond to F; and in this step the two parts join again and leave", "sort": "ligand's removal by a reducing agent's fragment", "process": "Steps of this sort occur in the reducing step of a metal's deposition. These molecules and this surface are one of many combinations that were calculated for comparison, and need not be a working process.", "equation": "F* + SiMe₃* → SiMe₃F", "notation": "A star marks what is bound to the surface. Me is methyl.", "surface": "bare W(110), carrying the product of SiMe₃F → SiMe₃* + F*. Its Si atom is bonded to three W of the face's own", "molecules": ["SiMe₃F, fluorotrimethylsilane"], "series": [{"series": "on several surfaces: first SiMe₃F dissociates at its bond to F; and in this step the two parts join again and leave", "what_changes": "the surface", "here": "bare W(110)"}, {"series": "on bare W(110): first SiMe₃L dissociates at its bond to L; and in this step the two parts join again and leave", "what_changes": "the ligand L", "here": "F"}, {"series": "on bare W(110): first a precursor of Si dissociates at its bond to F; and in this step the two parts join again and leave", "what_changes": "the rest of the precursor", "here": "SiMe₃F"}], "method": {"slab": "The slab was cut from the bulk crystal, with 4 atomic layers. The lowest 2 are held at the bulk's places. The cell has r²SCAN+rVV10's own lattice constants. For this record DFT relaxed all but the 32 held atoms of the slab's 78 (W₆₄SiC₃H₉F), in a periodic cell of 10.95 by 10.95 Å at 109° (1.13 nm²) that is 25 Å high.", "dft": "Plane-wave PAW DFT in our DFT code, with a cutoff of 570 eV (around which the plane waves fade out), a 3×3 mesh of k-points centred on Γ, Gaussian smearing of 0.2 eV and a dipole correction. Each gas is one molecule in a box, at the same cutoff. Structures were converged on r²SCAN+rVV10's own forces, to 0.03 eV/Å unless a doubt says otherwise, by our optimiser, in which a learned potential only chooses the next point. Each energy is then a single point with a search for lower electronic states, magnetic ones included. The values in rev-vdW-DF2 and RPBE are such single points on r²SCAN+rVV10's structures, and not those methods' own minima or saddles. RPBE has no dispersion term, so can put a state that dispersion binds, as it does a large adsorbed molecule, far too high.", "search": "Paths were searched with the potential PET-MAD (PET-MAD-S 1.6, learned from r²SCAN without spin), with D3(BJ) added. From 1 choice of reacting atoms it relaxed 219 poses with the bonds half made, tried to climb from 10 of them to saddles, and drove the bonds from 20 other starts, and found 30 paths, repeats included. A second learned potential made 121 further searches for saddles. The path that is given began as the second potential's proposal. 6 of the lowest paths were then tried in DFT. The record gives one that runs downhill from the gas if there is one, and otherwise the lowest, preferring those without side reactions. Each saddle has a negative curvature in DFT, and was followed down on both sides. A lower path, or another reaction altogether, may exist.", "zero_point_terms": "They are harmonic, from the vibrations of 19 atoms at and around the reacting bonds, with all the others held. Each is for r²SCAN+rVV10's own states, and needn't suit a method whose value is between others.", "warnings": "The optimiser's points go through the program's interface for dynamics, which can warn of a trajectory's energy whenever the search jumps to an unrelated structure. A real change of electronic state at a given structure shows against its single point, and is then listed as a doubt."}, "known_errors": ["This sort of step hasn't been checked against measurements. Where 17 of our saddles' energies from the gas were set against experiments, mostly for small molecules on silicon and metals, r²SCAN+rVV10 was off by 0.38 eV on average (70% of their mean size), and too low in 16. On the same structures the error was 0.30 eV (55%) in rev-vdW-DF2, 0.28 eV (51%) in RPBE.", "In 97 random steps of this kind, searched with one potential, a second search with twice the tries found a path more than 0.1 eV lower, or one with no barrier, in 16, where barriers averaged 0.9 eV. Three slower ones hadn't ended, and neither search can find a mechanism that wasn't among its routes.", "On our structures, mostly of non-metals, VASP's single points repeated 133 of r²SCAN+rVV10's barriers to 0.008 eV on average (1% of their mean size), and 159 reaction energies to 0.012 eV (1%). A finer k-mesh moved such values by under 0.01 eV on average (under 1%), and by 0.17 eV at most.", "Energies are electronic ones, extrapolated to no smearing, with no zero-point, thermal or entropy terms and no spin–orbit coupling. They hold for this slab and coverage, and the slab's size wasn't varied for this case."], "doubts": ["Some of these results are doubtful; see the notes after them."], "reacting_bonds": {"site_and_mechanism": "from neighbouring sites", "bonds_to_form": ["Si65–F78"], "bonds_free_to_break_or_stay": ["Si65–W55", "Si65–W56", "Si65–W60", "F78–W51", "F78–W52", "C66–W60", "C74–W55"]}, "outcome": "One saddle was found on the path. The path's largest rise is from the surface before the step to the products apart.", "values": [{"quantity": "barrier", "definition": "The energy of the saddle less that of the surface before the step. The path itself starts 0.09 eV above the latter, and no barrier between those two was calculated.", "eV": {"r²SCAN+rVV10": 0.79, "rev-vdW-DF2": 0.75, "RPBE": 0.79}, "agreement": "The slab's 2 methods with dispersion span 0.04 eV, or 5% of r²SCAN+rVV10's value.", "zero_point_term_to_add_eV": {"r²SCAN+rVV10": -0.03}}, {"quantity": "reverse barrier, with further reactions", "definition": "The energy of the saddle less that of the path's end. It isn't that of the equation as written, since other bonds have changed too (in the path's end, W57–Si65 and W64–C66 formed, and Si65–C66 parted).", "eV": {"r²SCAN+rVV10": 0.68, "rev-vdW-DF2": 0.65, "RPBE": 0.68}, "agreement": "The slab's 2 methods with dispersion span 0.03 eV, or 4% of r²SCAN+rVV10's value.", "zero_point_term_to_add_eV": {"r²SCAN+rVV10": -0.04}}, {"quantity": "largest rise", "definition": "Each method's own largest rise from one state to a later one, between the reactants and the products, among the states that it calculated. In r²SCAN+rVV10 it's from the surface before the step to the products apart.", "eV": {"r²SCAN+rVV10": 1.4, "rev-vdW-DF2": 1.05, "RPBE": 0.79}, "agreement": "The slab's 2 methods with dispersion span 0.35 eV, or 25% of r²SCAN+rVV10's value.", "zero_point_term_to_add_eV": {"r²SCAN+rVV10": 0.04}}, {"quantity": "reaction energy", "definition": "The energy of the products apart less that of the surface before the step. It's negative where the step releases energy. The surface after was relaxed from this path's end, and may not be in its lowest form.", "eV": {"r²SCAN+rVV10": 1.4, "rev-vdW-DF2": 1.05, "RPBE": -0.31}, "agreement": "The slab's 2 methods with dispersion agree on the sign, and span 0.35 eV, or 25% of r²SCAN+rVV10's value. RPBE, without dispersion, has the opposite sign to r²SCAN+rVV10.", "zero_point_term_to_add_eV": {"r²SCAN+rVV10": 0.04}}, {"quantity": "reaction energy before anything leaves, with further reactions", "definition": "The energy of the path's end less that of the surface before the step. It isn't that of the equation as written, since other bonds have changed too (in the path's end, W57–Si65 and W64–C66 formed, and Si65–C66 parted).", "eV": {"r²SCAN+rVV10": 0.11, "rev-vdW-DF2": 0.1, "RPBE": 0.11}, "agreement": "The slab's 2 methods with dispersion agree on the sign, and span 0.01 eV, or 9% of r²SCAN+rVV10's value. RPBE, without dispersion, has the same sign as r²SCAN+rVV10.", "zero_point_term_to_add_eV": {"r²SCAN+rVV10": 0.01}}, {"quantity": "desorption energy of what leaves, with further reactions", "definition": "The energy of the products apart less that of the path's end. It includes the surface's relaxation afterwards, and no barrier to it was searched for. It isn't that of the equation as written, since other bonds have changed too (in the path's end, W57–Si65 and W64–C66 formed, and Si65–C66 parted).", "eV": {"r²SCAN+rVV10": 1.29, "rev-vdW-DF2": 0.95, "RPBE": -0.41}, "agreement": "The slab's 2 methods with dispersion agree on the sign, and span 0.34 eV, or 26% of r²SCAN+rVV10's value. RPBE, without dispersion, has the opposite sign to r²SCAN+rVV10.", "zero_point_term_to_add_eV": {"r²SCAN+rVV10": 0.03}}], "rate_constants": {"about": "log₁₀ of rates in s⁻¹ over one saddle at one site, by harmonic transition-state theory. Each takes its method's energies, and r²SCAN+rVV10's quantum vibrations of the atoms that the zero-point terms cover, with those under 50 cm⁻¹ raised to that. The spread is that of the methods with dispersion. It isn't the whole error, since tunnelling, other paths, anharmonic motion and the other atoms' entropy are left out. None is given where a barrier is too low for the theory, or from a molecule that the method binds by under 3kT. They haven't been checked against measurements, and aren't rates of growth or etching.", "tables": [{"of": "From the surface before the step over the saddle. The products lie above this saddle, so the whole step can be far slower.", "rates": [{"celsius": 100, "log10_per_second": {"r²SCAN+rVV10": 2.6, "rev-vdW-DF2": 3.2, "RPBE": 2.6}, "spread_in_decades": 0.6}, {"celsius": 200, "log10_per_second": {"r²SCAN+rVV10": 4.9, "rev-vdW-DF2": 5.3, "RPBE": 4.9}, "spread_in_decades": 0.4}, {"celsius": 300, "log10_per_second": {"r²SCAN+rVV10": 6.3, "rev-vdW-DF2": 6.7, "RPBE": 6.3}, "spread_in_decades": 0.4}, {"celsius": 400, "log10_per_second": {"r²SCAN+rVV10": 7.3, "rev-vdW-DF2": 7.6, "RPBE": 7.3}, "spread_in_decades": 0.3}]}]}, "notes": ["A separate search over sites and conformers found no product of this equation alone that lies more than 0.05 eV below this path's."], "states": {"about": "All of these are r²SCAN+rVV10's, unless a key names another method. An atom's number is its place in the cell, and a bonded neighbour is any atom within about 1.3 times the sum of the covalent radii, which at a saddle can be a mere contact. Energies count from the surface before the step, with any arriving gas far away. An imaginary wavenumber is from DFT's curvature along a direction that the optimiser's model gave, so its size is a lower limit. Where a molecule has no bound empty level, its LUMO is a state of its box. A d band's centre is taken from 10 eV below the Fermi level to 5 eV above. The dipole is the whole cell's, and is positive where its positive end is on top.", "in_order": [{"state": "the surface before the step", "is": "a minimum", "energy_eV": 0.0, "lengths_Å": {"Si65–F78": 3.56, "Si65–W55": 2.76, "Si65–W56": 2.63, "Si65–W60": 2.74, "F78–W51": 2.13, "F78–W52": 2.14, "C66–W60": 2.62, "C74–W55": 2.62}, "bonded_neighbours_Å": {"W51": "F78 2.13, 10 W at 2.70 to 3.24", "W52": "F78 2.14, 10 W at 2.70 to 3.20", "W55": "H77 2.12, C74 2.62, 10 W at 2.73 to 3.19, Si65 2.76", "W56": "10 W at 2.63 to 3.24, Si65 2.63", "W60": "H69 2.12, C66 2.62, 10 W at 2.72 to 3.19, Si65 2.74", "Si65": "C70 1.89, C74 1.91, C66 1.91, W56 2.63, W60 2.74, W55 2.76", "C66": "H68 1.09, H67 1.09, H69 1.13, Si65 1.91, W60 2.62", "C74": "H75 1.09, H76 1.09, H77 1.13, Si65 1.91, W55 2.62", "F78": "W51 2.13, W52 2.14"}, "bader_charges_e": {"W51": 0.25, "W52": 0.22, "W55": 0.15, "W56": 0.05, "W60": 0.13, "Si65": 1.87, "C66": -0.79, "C74": -0.8, "F78": -0.75}, "work_function_eV": 4.19, "d_band_centres_from_the_fermi_level_eV": {"W51": -0.27, "W52": -0.25, "W55": -0.43, "W56": -0.47, "W60": -0.44}, "dipole_e_Å": 0.55}, {"state": "the path's start", "is": "a minimum", "energy_eV": 0.09, "lengths_Å": {"Si65–F78": 3.74, "Si65–W55": 5.18, "Si65–W56": 4.09, "Si65–W60": 2.71, "F78–W51": 4.35, "F78–W52": 3.08, "C66–W60": 4.16, "C74–W55": 4.69}, "other_bonds_since_the_reactants": "W53–F78, W56–F78, W57–Si65, W57–C70, W57–H71, W61–Si65, W61–C66 and W61–H69 formed, and W55–H77 and W60–H69 parted"}, {"state": "the saddle", "is": "a saddle", "energy_eV": 0.79, "lengths_Å": {"Si65–F78": 2.54, "Si65–W55": 4.08, "Si65–W56": 2.97, "Si65–W60": 2.45, "F78–W51": 4.49, "F78–W52": 3.19, "C66–W60": 2.53, "C74–W55": 4.23}, "angles_deg": {"W55–Si65–F78": 83, "W56–Si65–F78": 47, "W60–Si65–F78": 103, "W51–F78–Si65": 97, "W52–F78–Si65": 132}, "imaginary_wavenumber_per_cm": 146, "bonded_neighbours_Å": {"W51": "10 W at 2.67 to 3.16", "W52": "10 W at 2.62 to 3.19", "W55": "10 W at 2.67 to 3.18", "W56": "F78 2.23, 10 W at 2.71 to 3.26, Si65 2.97", "W60": "Si65 2.45, C66 2.53, 10 W at 2.72 to 3.20", "Si65": "C74 1.87, C70 1.89, C66 2.09, W60 2.45, W56 2.97, W57 3.00", "C66": "H67 1.09, H68 1.11, H69 1.12, Si65 2.09, W60 2.53", "C74": "H77 1.09, H75 1.09, H76 1.09, Si65 1.87", "F78": "W53 2.14, W56 2.23"}, "bader_charges_e": {"W51": -0.06, "W52": -0.05, "W55": -0.05, "W56": 0.23, "W60": 0.13, "Si65": 1.87, "C66": -0.63, "C74": -0.75, "F78": -0.76}, "work_function_eV": 4.06, "dipole_e_Å": 0.64, "other_bonds_since_the_reactants": "W53–F78 and W57–Si65 formed, and W55–H77 and W60–H69 parted"}, {"state": "the path's end", "is": "a minimum", "energy_eV": 0.11, "lengths_Å": {"Si65–F78": 1.72, "Si65–W55": 4.1, "Si65–W56": 2.81, "Si65–W60": 2.58, "F78–W51": 4.12, "F78–W52": 3.48, "C66–W60": 2.38, "C74–W55": 4.66}, "bonded_neighbours_Å": {"W51": "10 W at 2.67 to 3.16", "W52": "10 W at 2.64 to 3.20", "W55": "10 W at 2.66 to 3.19", "W56": "F78 2.25, 10 W at 2.71 to 3.20", "W60": "C66 2.38, Si65 2.58, 10 W at 2.70 to 3.20", "Si65": "F78 1.72, C74 1.88, C70 1.90, W60 2.58, W57 2.91", "C66": "H67 1.09, H68 1.09, H69 1.15, W64 2.32, W60 2.38", "C74": "H76 1.09, H77 1.09, H75 1.09, Si65 1.88", "F78": "Si65 1.72, W56 2.25"}, "bader_charges_e": {"W51": -0.07, "W52": -0.06, "W55": -0.05, "W56": 0.19, "W60": 0.29, "Si65": 1.92, "C66": -0.47, "C74": -0.72, "F78": -0.88}, "work_function_eV": 4.19, "dipole_e_Å": 0.55, "other_bonds_since_the_reactants": "W56–F78, W57–Si65, W64–C66 and W64–H69 formed, and W55–H77, W60–H69 and Si65–C66 parted"}, {"state": "the surface after the step", "is": "a minimum", "bonded_neighbours_Å": {"W51": "10 W at 2.68 to 3.16", "W52": "10 W at 2.68 to 3.16", "W55": "10 W at 2.68 to 3.16", "W56": "10 W at 2.68 to 3.16", "W60": "10 W at 2.68 to 3.16"}, "bader_charges_e": {"W51": -0.06, "W52": -0.06, "W55": -0.06, "W56": -0.06, "W60": -0.06}, "work_function_eV": 4.99, "dipole_e_Å": 0.06}, {"state": "the leaving gas", "is": "a molecule of SiC₃H₉F", "lengths_Å": {"Si65–F78": 1.61}, "bonded_neighbours_Å": {"Si65": "F78 1.61, C66 1.86, C70 1.86, C74 1.86", "C66": "H69 1.09, H67 1.09, H68 1.09, Si65 1.86", "C74": "H75 1.09, H77 1.09, H76 1.09, Si65 1.86", "F78": "Si65 1.61"}, "bader_charges_e": {"Si65": 3.06, "C66": -0.75, "C74": -0.75, "F78": -0.88}, "homo_lumo_gap_eV": {"r²SCAN+rVV10": 7.31}}]}, "structures": {"about": "Positions in Å of the reacting groups and the atoms that hold them, with the vacuum along +z. The slab is periodic in its plane, so two bonded atoms may be printed a cell apart. The minima and saddles are r²SCAN+rVV10's.", "the path's start": "W51 5.48 -0.01 12.64; W52 4.51 2.55 12.61; W53 6.34 5.15 12.68; W55 8.21 0.02 12.64; W56 7.31 2.57 12.69; W57 9.16 5.21 12.71; W60 10.03 2.57 12.65; W61 11.89 5.18 12.72; W64 12.78 2.56 12.62; Si65 10.42 4.19 14.79; C66 12.06 5.00 15.35; H67 12.68 4.23 15.82; H68 11.81 5.78 16.07; H69 12.77 5.52 14.65; C70 9.02 5.36 15.33; H71 8.34 5.86 14.58; H72 8.31 4.79 15.93; H73 9.43 6.20 15.88; C74 10.25 2.68 15.93; H75 9.29 2.18 15.81; H76 10.31 3.07 16.95; H77 11.04 1.95 15.78; F78 6.74 3.80 14.32", "the saddle": "W51 5.48 0.00 12.64; W52 4.52 2.55 12.61; W53 6.35 5.17 12.70; W55 8.21 0.00 12.63; W56 7.31 2.56 12.70; W57 9.19 5.22 12.66; W60 10.04 2.60 12.71; W61 11.90 5.19 12.59; W64 12.75 2.57 12.66; Si65 9.17 3.25 14.91; C66 11.11 2.47 15.00; H67 11.15 1.43 15.31; H68 11.05 3.06 15.93; H69 12.14 2.82 14.73; C70 9.19 5.01 15.59; H71 9.08 5.85 14.87; H72 8.34 5.12 16.27; H73 10.12 5.23 16.12; C74 8.44 2.17 16.26; H75 7.35 2.33 16.29; H76 8.84 2.44 17.24; H77 8.63 1.12 16.06; F78 6.78 3.92 14.38", "the path's end": "W51 5.47 -0.01 12.63; W52 4.53 2.57 12.61; W53 6.37 5.19 12.60; W55 8.22 0.00 12.63; W56 7.29 2.57 12.69; W57 9.15 5.18 12.72; W60 10.07 2.59 12.80; W61 11.89 5.20 12.60; W64 12.76 2.56 12.67; Si65 8.81 3.33 14.94; C66 11.56 2.51 14.66; H67 11.25 1.64 15.23; H68 11.47 3.40 15.29; H69 12.70 2.33 14.67; C70 8.87 5.15 15.46; H71 8.95 6.01 14.73; H72 7.95 5.38 16.01; H73 9.73 5.29 16.12; C74 9.11 2.39 16.54; H75 8.30 2.65 17.22; H76 10.06 2.63 17.01; H77 9.07 1.31 16.35; F78 7.12 3.01 14.89"}, "notes_on_the_results": {"doubts": ["At the path's end the leaving molecule's central atom is still bonded to the metal. Its release may have a saddle of its own, which wasn't sought, so the largest rise may be too low.", "By the path's end, W57–Si65 and W64–C66 formed, and Si65–C66 parted too. The equation doesn't show that, and the energies include it."]}, "run_times": ["search for the lowest product with the learned potential PET-MAD and D3(BJ), 2 runs (78 atoms): 76 to 291 s each on 16 vCPUs (AMD EPYC, Intel Xeon).", "first guesses at the step's saddles with the learned potential PET-MAD and D3(BJ), 2 runs (78 atoms): 298 to 348 s each on 16 vCPUs (AMD EPYC).", "relaxations with a learned potential, and not DFT, 2 runs (64 to 78 atoms): 3 to 46 s each on one shared H100.", "checks of the proposed structures with the learned potential PET-MAD and D3(BJ), 3 runs (78 atoms): 10 to 108 s each on 8 vCPUs (AMD EPYC).", "r²SCAN+rVV10 relaxation in our DFT code, with the learned potential PET-MAD choosing the steps, 9 runs (64 to 78 atoms): 118 to 501 s each on 16 vCPUs (AMD EPYC, Intel Xeon).", "r²SCAN+rVV10 single point in our DFT code, with a search for lower electronic states, 12 runs (64 to 78 atoms): 576 to 2,648 s each on 16 vCPUs (AMD EPYC, Intel Xeon).", "r²SCAN+rVV10 relaxation of a molecule in our DFT code, with the learned potential PET-MAD choosing the steps, 3 runs (14 atoms): 33 to 51 s each on 8 vCPUs (AMD EPYC, Intel Xeon).", "r²SCAN+rVV10 single point of a molecule in our DFT code, with a search for lower electronic states, 3 runs (14 atoms): 42 to 66 s each on 8 vCPUs (AMD EPYC, Intel Xeon).", "search for the step's paths with the learned potential PET-MAD and D3(BJ) (78 atoms): 1,328 s on 16 vCPUs (AMD EPYC).", "searches for saddles and their ends with a learned potential, and not DFT, 3 runs (78 atoms): 11 to 204 s each on one shared H100.", "turning groups about their bonds, with no energies: 3 s on 4 vCPUs (AMD EPYC).", "r²SCAN+rVV10 search for saddles and their ends in our DFT code, with the learned potential PET-MAD choosing the steps (78 atoms): 12,132 s on 16 vCPUs (AMD EPYC).", "rev-vdW-DF2 single point of a molecule in our DFT code, with a search for lower electronic states (14 atoms): 104 s on 8 vCPUs (Intel Xeon).", "RPBE single point of a molecule in our DFT code, with a search for lower electronic states (14 atoms): 64 s on 8 vCPUs (Intel Xeon).", "rev-vdW-DF2 single point in our DFT code, with a search for lower electronic states (78 atoms): 1,242 s on 16 vCPUs (Intel Xeon).", "RPBE single point in our DFT code, with a search for lower electronic states (78 atoms): 444 s on 16 vCPUs (AMD EPYC).", "rev-vdW-DF2 single points on 3 structures in our DFT code, with a search for lower electronic states (78 atoms): 4,419 s on 16 vCPUs (Intel Xeon).", "RPBE single points on 3 structures in our DFT code, with a search for lower electronic states (78 atoms): 2,162 s on 16 vCPUs (Intel Xeon).", "r²SCAN+rVV10 force constants by finite differences in our DFT code, 4 runs (64 to 78 atoms): 1,811 to 5,210 s each on 16 vCPUs (AMD EPYC, Intel Xeon).", "r²SCAN+rVV10 force constants by finite differences in our DFT code (14 atoms): 1,308 s on 8 vCPUs (Intel Xeon)."]}